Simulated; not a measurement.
{"formula": "La2YFe9", "space_group": "R-3m", "property": "Bader charges", "method": {"name": "r²SCAN, with Bader's analysis of the density", "program": "our DFT code", "known_error": "In our tests on over 100 crystals, our DFT code's and VASP's mean charges of an element differed by 0.01 e in the median, and by about 0.3 e at most, in perchlorates, where our DFT code's match a calculation with all the electrons."}, "notes": ["Sites are numbered by element in the order of the structure's list, and are given only where an element's atoms differ by 0.05 e or more.", "A Bader charge is not an oxidation state: in a salt it's usually smaller, and in an alloy it also counts how the atoms share the space.", "Our own script averages the atoms' charges, and gives any maximum of the density on a bond between two like atoms of a non-metal or metalloid to those atoms.", "Electrons between the atoms, as in an electride, count as an atom's unless the density has a maximum there.", "The remaining notes are on the crystal's structure and ground state.", "r²SCAN puts the magnetic metals Cr, Fe and Co too low in energy beside many of their compounds, so one that has been made can seem unstable, most of all where that element is among its competing phases.", "r²SCAN can give a metal moments that are too large, or that the real one lacks, and can choose the wrong order."], "structure": {"cell": {"a": 5.217, "c": 25.087}, "sites": [["La", "6c", 0, 0, 0.1414], ["Y", "3a", 0, 0, 0], ["Fe", "3b", 0, 0, 0.5], ["Fe", "6c", 0, 0, 0.3326], ["Fe", "18h", 0.1634, 0.8366, 0.4114]], "relaxed_in": "r²SCAN", "starting_structure": "a calculated one from the Alexandria database"}, "values": {"mean_charges_e": {"La": 0.94, "Y": 1.66, "Fe": -0.39}, "charges_of_unlike_sites_e": {"Fe1": -0.48, "Fe2": -0.34, "Fe3": -0.4}, "mean_basin_volumes_Å3": {"La": 21.1, "Y": 15.1, "Fe": 15.5}}, "ground_state": {"method": "r²SCAN", "program": "our DFT code", "energy_above_hull_meV_per_atom": 109, "magnetic_order": "ferromagnetic"}, "run_times": {"this_property": ["Our DFT code, r²SCAN single point with Bader charges (12 atoms, 500 k-points, spin-polarised): 34 s on 16 vCPUs (AMD EPYC)."]}}